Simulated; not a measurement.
{"formula": "C8H18N4O4", "space_group": "P2_1/c", "property": "refractive index and optical absorption", "method": {"name": "r²SCAN+rVV10 by independent particles, moved to HSE06's gap, without excitons, local fields, phonons or spin–orbit coupling", "program": "dft", "known_error": "In our tests on three crystals of molecules or rare-gas atoms the refractive index was 6 to 9% too high, partly because their relaxed cells are denser than the measured ones."}, "notes": ["Local fields, which are strong in a molecule or a molecular ion, would lower the index most along its bonds, and can halve the birefringence, though they hardly changed a carbonate's.", "The onsets rest on HSE06's gap, which is too narrow in such crystals, and leave out excitons, which lower a real edge and so take back much of that error, or reverse it. In our two tests, that gap lay 0.3 and 0.4 eV above the measured edge of absorption.", "Coordinates of k are in the reciprocal axes of the conventional cell.", "The remaining notes are on the crystal's structure and ground state.", "In a crystal of molecules, the gap in r²SCAN+rVV10 was typically 35 to 45% narrower than by G₀W₀ in our tests."], "structure": {"cell": {"a": 6.172, "b": 13.269, "c": 6.88, "beta": 109.08}, "sites": [["C", "4e", 0.0348, 0.0235, 0.1122], ["C", "4e", 0.1619, 0.5206, 0.2989], ["C", "4e", 0.2411, 0.5293, 0.7635], ["C", "4e", 0.4592, 0.2032, 0.2623], ["H", "4e", 0.1143, 0.5649, 0.158], ["H", "4e", 0.1955, 0.6068, 0.785], ["H", "4e", 0.1882, 0.0575, 0.7625], ["H", "4e", 0.2827, 0.0083, 0.4123], ["H", "4e", 0.3212, 0.5506, 0.4036], ["H", "4e", 0.3919, 0.5284, 0.7148], ["H", "4e", 0.3849, 0.2242, 0.7772], ["H", "4e", 0.3795, 0.7117, 0.2677], ["H", "4e", 0.4854, 0.1583, 0.4009], ["O", "4e", 0.0128, 0.2126, 0.537], ["O", "4e", 0.314, 0.1493, 0.0843], ["N", "4e", 0.0529, 0.7026, 0.4338], ["N", "4e", 0.099, 0.1304, 0.099]], "relaxed_in": "r²SCAN+rVV10", "starting_structure": "a measured one from the Crystallography Open Database"}, "values": {"refractive_index_at_long_wavelengths": 1.63, "electronic_permittivity": 2.67, "refractive_index_at_589_nm": 1.66, "refractive_index_at_589_nm_by_polarisation": {"at 6° from c": 1.54, "nearly perpendicular to the bc plane": 1.64, "along b": 1.78}, "birefringence_at_long_wavelengths": 0.206, "birefringence_at_589_nm": 0.231, "abbe_number": 42, "onset_of_direct_absorption_at_1_per_μm_eV": 4.69, "onset_above_band_gap_eV": 0.11, "onset_of_direct_absorption_at_10_per_μm_eV": 5.42, "direct_absorption_at_589_nm_per_μm": 0, "efficiency_of_an_ideal_solar_cell_0.5_μm_thick_by_direct_absorption_percent": 0.0}, "ground_state": {"method": "r²SCAN+rVV10", "program": "dft", "energy_above_hull_meV_per_atom": 417, "magnetic_order": "none"}, "notes_on_the_results": {"notes": ["Every transition is moved up by 1.49 eV, which makes the least direct gap 4.58 eV, as in HSE06. That is also its band gap.", "The transition across r²SCAN+rVV10's least direct gap, at the zone-boundary point k = (0.5, 0, 0), is forbidden or nearly so: its Kane energy 2|p|²/m is under 0.01 eV. The first transition at that point whose mean Kane energy is 1 eV or more lies 0.85 eV higher.", "The polarisations' onsets lie close together: their spread, from where one reaches 1 per μm to where all do, is 0.07 eV.", "Up to 12 eV, the mean ε₂, smoothed by 0.1 eV, has 6 peaks, of which the lowest in energy and the most prominent are 0.21 at 4.9 eV, 3.4 at 5.6 eV, 1.4 at 6.4 eV and 0.89 at 9.1 eV.", "The remaining notes are on the crystal's structure and ground state.", "Its volume ends 9% smaller than in the measured structure from which it began. The calculation leaves out thermal and zero-point expansion."]}, "run_times": {"this_property": ["HSE06 single point with band energies (68 atoms, 12 k-points, bands at 7 k-points): 23 s on 16 vCPUs (AMD EPYC).", "r²SCAN+rVV10 single point with independent-particle optics (68 atoms, 40 k-points, 238 bands, k·p interpolation between the k-points): 42 s on 16 vCPUs (Intel Xeon).", "r²SCAN+rVV10 single point with independent-particle optics (68 atoms, 40 k-points, 1 k-point for the optics, 90 empty bands): 40 s on 16 vCPUs (Intel Xeon).", "Together these used 28 vCPU-minutes."]}}